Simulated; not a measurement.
{"material": "amorphous SiO₂/largely crystalline HfO₂ with an oxide layer of 50% Al and 50% Bi", "family": "dipole layers between amorphous silica and largely crystalline hafnia", "design": {"dopant": "Bi", "codopant": "Al", "share": 50}, "added_cations_1e14_per_cm2": {"Al": 3.63, "Bi": 3.63}, "method": "Learned potentials made this structure. NEP89 quenched the two films, and PET-MAD relaxed them, and then, with every mass set to 25 u, melted the middle of the stack at 5000 K, held it at 3200 K for 4.5 ps, cooled it to 1400 K in 9 ps and then to 100 K, and relaxed it. r²SCAN at 500 eV (PAW, Γ point, dipole correction) then relaxed it for up to 12 steps, towards 0.12 eV/Å. Atoms tagged 0 stayed where the potentials put them, and those tagged 2 moved as one body. The undoped stacks' and crystalline oxides' values were calculated beforehand in the DFT code, with the same PAW files. A threshold shift is the vacuum step of a blank, which is the same stack with a layer of HfO₂, less this stack's.", "check_against_measurements": "This method missed its check: for six elements, differences between mean shifts were 0.32 V off, where 0.25 was allowed and predicting no change gives 0.44. That supports a large change's direction, and not its size. The other quantities are unchecked. Measured with Al alone, in other stacks: +40 mV for each 10¹⁴/cm² (Suarez-Segovia et al., IEEE Electron Device Letters), and +0.12 V for 0.56 nm of its oxide (Zheng et al., IEEE Transactions on Electron Devices, 2022). No measured shift was compared for Bi.", "limits": "There is no silicon channel, gate metal or fixed charge, and the layer was put at the interface by hand. The potentials have no explicit long-range electrostatics. PET-MAD's energies favour large dipoles more than r²SCAN's do, so it probably exaggerates differences between layers. The slab's free faces can set its gap. The melt's height is fixed by an assumed volume for each oxide, which the added thickness mostly repeats.", "note": "This is one small glass. Its step scatters from glass to glass by 0.6 to 1.2 V, depending on the layer, so only the mean of many is a prediction. A state's shares are as the DFT code divides it among the atoms, and another division would give other shares.", "zero_of_the_shifts": "The blank only adds HfO₂ to HfO₂, which should shift nothing, yet its vacuum step lies 0.26 ± 0.05 V from that of the stack with no layer, for an unknown cause. So the zero of these shifts is unsure by about that much, and those from the blank were mostly more negative than the measured ones.", "threshold_shift_of_all_cells_V": {"mean": -0.333, "standard_error": 0.073, "cells": 126, "mean_from_the_stack_with_no_layer": -0.07}, "r2SCAN": {"vacuum_step_hafnia_less_silica_eV": 2.307, "slab_gap_eV": 2.034, "highest_filled_state_shares": {"O": 0.93, "Si": 0.0, "Hf": 0.04, "Bi": 0.03, "Al": 0.0}, "lowest_empty_state_shares": {"O": 0.62, "Si": 0.26, "Hf": 0.0, "Bi": 0.13, "Al": 0.0}, "threshold_shift_V": -3.041, "largest_force_left_eV_per_angstrom": 0.067, "dopants": {"Al": {"effective_coordination_number": 4.18, "oxygen_bond_angstrom": 1.787, "share_of_its_oxygens_on_Si": 0.29, "share_of_its_oxygens_on_Hf": 0.5}, "Bi": {"effective_coordination_number": 3.52, "oxygen_bond_angstrom": 2.151, "share_of_its_oxygens_on_Si": 0.43, "share_of_its_oxygens_on_Hf": 0.43}}, "Si_O_Si_bridges": 42, "oxygens_on_one_Si": 11, "O_O_bonds": 0}, "structure_from_the_learned_potentials": {"cell_angstrom": [10.5, 10.5, 29.0], "elements": "O O Si O O O O O O O Si O O O Si Si O O Si Si O O Si Si O O Si O Si Si O Si Si Si Si Si O Si Si O Si O Si O O O O O Si O O O O O O Si O O O O O O O Si O O Si O O O O O O Hf Hf Hf O O O Hf O O O O O Hf O O O Hf Hf Hf O O O Hf O O O O O Hf O O O O O O O Hf O O O O Hf O Hf O O Hf Hf O O O Hf O O O O O Hf O Hf Hf Hf Hf O Hf O O O Hf O Hf Bi O O Al Bi Al O O O Bi O O O O O Al Al Bi O O", "tags": "10100010110100101111011010000011100011111111101011110000100000100001011122112221211122111112122221211212212122121111121221112222222111121112222111111111111111111111", "positions_angstrom": [[8.509, 8.538, 10.123], [10.096, 2.97, 6.145], [1.014, 10.251, 11.538], [10.276, 7.886, 8.268], [8.275, 9.634, 7.624], [0.673, 5.413, 7.386], [8.621, 5.568, 10.053], [6.567, 9.819, 5.48], [1.118, 6.319, 9.781], [0.819, 1.278, 12.053], [7.968, 6.648, 6.494], [6.593, 4.291, 12.798], [10.433, 0.871, 7.689], [6.603, 4.826, 8.486], [6.422, 8.259, 13.612], [10.237, 1.318, 6.134], [9.728, 2.158, 18.17], [8.283, 2.348, 13.556], [7.464, 2.986, 12.382], [1.59, 5.13, 10.747], [8.426, 7.992, 5.638], [3.681, 2.017, 11.158], [5.267, 4.24, 13.81], [3.906, 7.888, 8.044], [2.302, 9.555, 12.128], [9.047, 0.356, 5.51], [1.273, 0.52, 8.52], [5.052, 3.951, 6.664], [8.095, 9.594, 6.012], [8.754, 8.41, 8.576], [4.652, 2.762, 13.556], [5.353, 8.276, 10.711], [3.117, 2.653, 9.8], [2.573, 0.771, 5.98], [4.541, 2.48, 7.115], [5.128, 10.182, 6.145], [6.033, 9.67, 10.266], [2.497, 5.292, 13.482], [8.688, 9.377, 11.574], [7.759, 8.754, 12.732], [7.238, 6.019, 9.423], [4.133, 5.306, 13.404], [4.705, 1.684, 12.387], [2.742, 4.21, 10.038], [2.068, 5.915, 12.032], [2.347, 10.496, 7.416], [6.248, 1.981, 11.703], [4.578, 6.407, 7.895], [9.373, 4.097, 10.128], [0.246, 4.203, 10.93], [6.268, 6.946, 10.218], [8.301, 3.199, 10.95], [7.896, 7.128, 8.063], [5.435, 1.147, 6.827], [3.135, 2.264, 6.319], [9.962, 4.317, 7.107], [8.41, 0.405, 11.121], [4.354, 2.448, 8.721], [2.32, 7.533, 7.805], [6.473, 6.124, 6.136], [8.878, 5.3, 6.384], [1.109, 0.936, 5.3], [4.097, 8.209, 9.64], [0.96, 6.769, 8.28], [9.624, 3.639, 8.554], [4.681, 8.892, 7.03], [5.628, 5.337, 7.287], [1.857, 1.934, 9.105], [3.78, 10.468, 5.221], [10.223, 9.318, 11.998], [1.903, 6.14, 14.7], [0.975, 10.147, 9.835], [5.781, 5.664, 21.769], [7.036, 2.162, 23.35], [8.514, 3.878, 18.152], [5.871, 2.233, 19.631], [8.504, 5.666, 21.955], [5.782, 2.163, 21.768], [5.744, 0.413, 23.725], [3.652, 7.418, 18.285], [5.742, 7.419, 23.724], [4.624, 0.485, 20.137], [4.294, 2.21, 18.272], [9.813, 3.913, 20.099], [0.489, 3.915, 23.716], [9.62, 7.414, 22.243], [8.703, 0.638, 16.026], [7.165, 0.454, 19.886], [4.891, 7.614, 16.559], [3.346, 0.326, 18.395], [8.369, 0.573, 18.247], [7.038, 9.161, 23.35], [9.792, 9.477, 17.964], [3.256, 2.165, 21.964], [5.784, 9.159, 21.766], [9.619, 3.914, 22.242], [0.49, 0.414, 23.717], [7.098, 7.458, 19.784], [8.506, 9.163, 21.956], [4.63, 3.988, 20.127], [4.688, 9.207, 18.402], [4.368, 7.417, 22.254], [0.248, 2.178, 14.958], [8.186, 7.412, 23.773], [2.931, 3.914, 23.776], [4.519, 7.275, 20.085], [5.743, 3.917, 23.725], [2.321, 3.954, 16.644], [8.183, 3.914, 23.768], [1.781, 9.163, 23.35], [2.156, 8.794, 18.434], [0.489, 7.414, 23.717], [0.901, 9.915, 15.539], [1.832, 3.663, 19.593], [6.133, 5.704, 19.643], [7.149, 2.214, 18.016], [0.658, 2.014, 19.564], [0.532, 5.658, 21.76], [6.957, 9.64, 17.562], [1.782, 5.662, 23.349], [7.038, 5.664, 23.35], [2.297, 5.979, 18.674], [7.151, 3.982, 19.781], [7.348, 5.62, 17.733], [9.619, 0.415, 22.244], [3.254, 9.167, 21.964], [2.93, 0.415, 23.779], [3.255, 5.666, 21.963], [0.529, 2.162, 21.762], [8.185, 0.413, 23.772], [4.37, 0.415, 22.255], [9.785, 0.388, 20.078], [0.587, 5.498, 19.614], [0.546, 9.24, 19.575], [6.186, 9.2, 19.7], [4.37, 3.917, 22.253], [10.337, 7.376, 20.05], [6.138, 6.054, 16.238], [4.794, 5.531, 17.971], [0.531, 9.16, 21.762], [8.502, 2.163, 21.956], [1.783, 2.164, 23.348], [2.928, 7.414, 23.777], [3.342, 4.028, 18.322], [0.58, 4.713, 15.846], [5.309, 8.067, 12.323], [1.854, 0.396, 19.897], [1.411, 1.066, 15.896], [6.918, 0.967, 9.876], [8.95, 2.192, 15.195], [2.467, 1.17, 14.424], [8.675, 3.623, 16.132], [5.63, 4.39, 15.355], [3.265, 9.696, 14.086], [1.711, 1.351, 17.588], [6.74, 6.905, 14.453], [5.954, 9.313, 14.738], [1.855, 3.796, 13.424], [10.188, 5.201, 17.848], [5.459, 9.389, 16.525], [1.327, 2.147, 13.476], [9.54, 9.187, 15.887], [3.986, 10.406, 16.413], [4.677, 0.197, 12.83]]}, "structure_after_r2SCAN": {"cell_angstrom": [10.5, 10.5, 29.0], "elements": "O O Si O O O O O O O Si O O O Si Si O O Si Si O O Si Si O O Si O Si Si O Si Si Si Si Si O Si Si O Si O Si O O O O O Si O O O O O O Si O O O O O O O Si O O Si O O O O O O Hf Hf Hf O O O Hf O O O O O Hf O O O Hf Hf Hf O O O Hf O O O O O Hf O O O O O O O Hf O O O O Hf O Hf O O Hf Hf O O O Hf O O O O O Hf O Hf Hf Hf Hf O Hf O O O Hf O Hf Bi O O Al Bi Al O O O Bi O O O O O Al Al Bi O O", "tags": "10100010110100101111011010000011100011111111101011110000100000100001011122112221211122111112122221211212212122121111121221112222222111121112222111111111111111111111", "positions_angstrom": [[8.552, 8.46, 10.121], [10.096, 2.97, 6.145], [1.078, 10.192, 11.438], [10.276, 7.886, 8.268], [8.275, 9.634, 7.624], [0.673, 5.413, 7.386], [8.614, 5.539, 10.066], [6.567, 9.819, 5.48], [1.087, 6.294, 9.769], [0.888, 1.249, 11.838], [7.968, 6.648, 6.494], [6.689, 4.204, 12.574], [10.433, 0.871, 7.689], [6.603, 4.826, 8.486], [6.502, 8.186, 13.466], [10.237, 1.318, 6.134], [9.806, 1.967, 17.781], [8.289, 2.137, 13.333], [7.486, 2.849, 12.207], [1.601, 5.132, 10.755], [8.426, 7.992, 5.638], [3.648, 1.977, 11.124], [5.384, 4.134, 13.603], [3.906, 7.888, 8.044], [2.384, 9.49, 11.931], [9.047, 0.356, 5.51], [1.273, 0.52, 8.52], [5.052, 3.951, 6.664], [8.095, 9.594, 6.012], [8.754, 8.41, 8.576], [4.805, 2.638, 13.418], [5.369, 8.293, 10.628], [3.103, 2.648, 9.79], [2.573, 0.771, 5.98], [4.541, 2.48, 7.115], [5.128, 10.182, 6.145], [6.102, 9.61, 10.044], [2.654, 5.241, 13.353], [8.76, 9.369, 11.51], [7.822, 8.753, 12.634], [7.246, 5.999, 9.43], [4.276, 5.198, 13.138], [4.748, 1.562, 12.257], [2.722, 4.203, 10.003], [2.135, 5.977, 11.976], [2.347, 10.496, 7.416], [6.258, 1.895, 11.485], [4.578, 6.407, 7.895], [9.394, 4.083, 10.12], [0.245, 4.216, 10.946], [6.239, 6.937, 10.129], [8.335, 3.084, 10.798], [7.896, 7.128, 8.063], [5.435, 1.147, 6.827], [3.135, 2.264, 6.319], [9.962, 4.317, 7.107], [8.487, 0.36, 10.946], [4.354, 2.448, 8.721], [2.32, 7.533, 7.805], [6.473, 6.124, 6.136], [8.878, 5.3, 6.384], [1.109, 0.936, 5.3], [4.072, 8.228, 9.62], [0.96, 6.769, 8.28], [9.624, 3.639, 8.554], [4.681, 8.892, 7.03], [5.628, 5.337, 7.287], [1.849, 1.935, 9.076], [3.78, 10.468, 5.221], [10.28, 9.313, 11.971], [2.157, 6.018, 14.643], [0.957, 10.066, 9.746], [5.834, 5.461, 21.377], [7.089, 1.959, 22.958], [8.587, 3.677, 17.854], [5.936, 2.04, 19.249], [8.557, 5.463, 21.563], [5.835, 1.959, 21.376], [5.797, 0.21, 23.333], [3.704, 7.223, 17.902], [5.795, 7.216, 23.332], [4.691, 0.294, 19.753], [4.361, 2.012, 17.882], [9.881, 3.717, 19.693], [0.542, 3.711, 23.325], [9.673, 7.211, 21.851], [8.818, 0.444, 15.665], [7.239, 0.269, 19.533], [4.946, 7.461, 16.2], [3.398, 0.132, 18.098], [8.457, 0.373, 17.909], [7.091, 8.958, 22.958], [9.897, 9.284, 17.556], [3.309, 1.962, 21.572], [5.838, 8.956, 21.375], [9.672, 3.711, 21.85], [0.543, 0.21, 23.325], [7.154, 7.266, 19.42], [8.559, 8.96, 21.564], [4.679, 3.798, 19.717], [4.759, 9.028, 18.036], [4.421, 7.214, 21.863], [0.332, 2.088, 14.653], [8.239, 7.209, 23.381], [2.984, 3.711, 23.385], [4.569, 7.074, 19.689], [5.796, 3.713, 23.333], [2.262, 3.657, 16.302], [8.236, 3.711, 23.377], [1.834, 8.96, 22.958], [2.228, 8.609, 18.054], [0.542, 7.211, 23.325], [1.053, 9.855, 15.168], [1.909, 3.47, 19.221], [6.19, 5.512, 19.296], [7.237, 2.015, 17.643], [0.73, 1.822, 19.197], [0.585, 5.455, 21.369], [7.051, 9.44, 17.242], [1.835, 5.459, 22.957], [7.091, 5.461, 22.958], [2.365, 5.769, 18.25], [7.206, 3.772, 19.431], [7.456, 5.448, 17.442], [9.672, 0.212, 21.852], [3.307, 8.964, 21.572], [2.983, 0.212, 23.387], [3.308, 5.463, 21.571], [0.582, 1.959, 21.37], [8.238, 0.21, 23.38], [4.423, 0.212, 21.864], [9.852, 0.182, 19.666], [0.685, 5.303, 19.254], [0.62, 9.038, 19.201], [6.263, 9.009, 19.346], [4.424, 3.713, 21.861], [10.429, 7.176, 19.645], [6.246, 5.932, 15.994], [4.869, 5.349, 17.585], [0.584, 8.956, 21.37], [8.555, 1.96, 21.564], [1.836, 1.96, 22.957], [2.981, 7.211, 23.386], [3.403, 3.826, 17.938], [0.577, 4.583, 15.552], [5.37, 8.024, 12.211], [1.926, 0.191, 19.574], [1.515, 1.019, 15.603], [6.995, 0.923, 9.706], [9.04, 2.032, 14.934], [2.605, 1.13, 14.152], [8.771, 3.498, 15.797], [5.763, 4.264, 15.13], [3.339, 9.579, 13.962], [1.768, 1.172, 17.302], [6.875, 6.808, 14.216], [6.024, 9.249, 14.546], [1.997, 3.758, 13.13], [10.253, 5.034, 17.496], [5.518, 9.233, 16.283], [1.462, 2.111, 13.235], [9.712, 9.04, 15.493], [4.026, 10.242, 16.075], [4.76, 0.059, 12.607]]}, "run_times": ["melt and quench of 2 cells with the learned potential PET-MAD, 64 runs (164 atoms): 3,528 to 5,524 s each on 4 vCPUs (AMD EPYC).", "r²SCAN relaxation, 128 runs (164 atoms): 132 to 892 s each on 16 vCPUs (AMD EPYC, Intel Xeon).", "HSE06 single point, 4 runs (164 atoms): 434 to 742 s each on 16 vCPUs (AMD EPYC, Intel Xeon)."]}